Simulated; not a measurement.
{"formula": "MnCrNbO6", "space_group": "P4_2nm", "property": "refractive index and optical absorption", "method": {"name": "r²SCAN+U by independent particles, moved to HSE06's gap, without excitons, local fields, phonons or spin–orbit coupling", "program": "dft", "known_error": "We have no test on magnets, and in our tests on 54 other crystals with direct gaps over 1.2 eV, it missed the refractive index measured below the gap by 3% on average."}, "notes": ["In a magnet one shift for all transitions is crude, and those within an ion's own shell, which colour many such crystals, are missing.", "The onsets share the error of HSE06's gap. In our tests on 44 magnetic insulators of 3d metals, HSE06 missed the measured gap, mostly an edge of absorption, by 0.7 eV on average, and was usually too wide.", "The remaining notes are on the crystal's structure and ground state.", "In our tests on oxides, the gap in r²SCAN with a U missed measured ones by 0.5 eV on average, and was about as often too wide as too narrow.", "r²SCAN+U can choose the wrong magnetic order, or give one to a crystal that really has none."], "structure": {"cell": {"a": 4.575, "c": 8.883}, "sites": [["Mn", "2a", 0, 0, 0], ["Cr", "2a", 0, 0, 0.3325], ["Nb", "2a", 0, 0, 0.6636], ["O", "4c", 0.1903, 0.1903, 0.1621], ["O", "4c", 0.1929, 0.1929, 0.8381], ["O", "4c", 0.2043, 0.2043, 0.5026]], "relaxed_in": "r²SCAN+U (U = 1.7 eV on Mn and 1 eV on Cr)", "starting_structure": "a calculated one from the Alexandria database"}, "values": {"refractive_index_at_long_wavelengths": 2.51, "electronic_permittivity": 6.28, "refractive_index_at_589_nm": 2.68, "refractive_index_at_589_nm_by_polarisation": {"across c": 2.62, "along c": 2.78}, "birefringence_at_long_wavelengths": 0.151, "birefringence_at_589_nm": 0.156, "abbe_number": null, "onset_of_direct_absorption_at_1_per_μm_eV": 2.62, "onset_above_band_gap_eV": 0.16, "onset_of_direct_absorption_at_10_per_μm_eV": 3.24, "direct_absorption_at_589_nm_per_μm": 0, "efficiency_of_an_ideal_solar_cell_0.5_μm_thick_by_direct_absorption_percent": 9.5}, "ground_state": {"method": "r²SCAN+U", "program": "dft", "energy_above_hull_meV_per_atom": 10, "magnetic_order": "antiferromagnetic"}, "notes_on_the_results": {"notes": ["Every transition is moved up by 1.18 eV, which makes the least direct gap 2.48 eV, as in HSE06. That is also its band gap, to within 0.02 eV.", "The transition across r²SCAN+U's least direct gap is forbidden or nearly so: its Kane energy 2|p|²/m is under 0.01 eV. The first transition at that point whose mean Kane energy is 1 eV or more lies 2.05 eV higher.", "Some polarisation reaches 1 per μm at 2.59 eV, and at 2.97 eV all of them do, a spread of 0.38 eV. By axis, it is first reached at 2.59 eV across c and 2.97 eV along c.", "Up to 9 eV, the mean ε₂, smoothed, has peaks of 4.4 at 3.5 eV, 7.9 at 5.0 eV and 9.2 at 6.3 eV.", "The mean index rises by 0.2050 from 656 to 486 nm, for an Abbe number of 8.2, which doesn't count, since the crystal absorbs at or near those wavelengths.", "Sunlight (AM1.5G) offers 6.7 mA/cm² above the band gap of 2.46 eV, of which a film 500 nm thick on a mirror, with no reflection at its front, absorbs 4.8. With only the radiative loss of a perfect absorber with that gap, a film's efficiency would be 9.5%."]}, "run_times": {"this_property": ["HSE06 single point with band energies (36 atoms, 32 k-points, bands at 3 k-points, spin-polarised): 1.8 min on 32 vCPUs (AMD EPYC).", "r²SCAN+U single point with independent-particle optics, 2 runs (36 atoms, 128 k-points, spin-polarised): 69 s (1 k-point for the optics, 104 empty bands) and 28 min (149 empty bands) on 16 vCPUs (AMD EPYC).", "Together these used 8.7 vCPU-hours."]}}